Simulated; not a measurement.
{"formula": "Rb2CaPu3O12", "space_group": "P-1", "property": "relaxed structure and formation energy", "method": {"name": "r²SCAN+U (U = 1 eV on Pu)", "program": "dft", "known_error": "On 18 oxides and halides of Np and Pu in our tests, each left out of the fit of its elements' energies, it missed measured formation enthalpies by 0.04 eV per atom on average, but, partly against estimated enthalpies, it put some halides 0.05 to 0.27 too low."}, "notes": ["A learned potential took the relaxation's first steps, and DFT finished it. No distortion of lower symmetry was looked for, except any that an order of spins or orbitals brings, so the crystal may be unstable against one.", "The values with spin–orbit coupling rest on a further run, with no atom moved and the spins started along c. All the others leave it out.", "The hull is built from a list of measured and predicted phases of these elements, in the same method. Most of those were relaxed by a learned potential and then loosely by DFT, which in a few left the potential's cell as it was.", "The energies of the metals with a U, and of O₂, F₂ and Cl₂, each have a shift that is fitted to measured formation enthalpies.", "The density takes Pu's mass number as 244.", "A label such as Pu1 counts that element's sites, in the structure's order.", "The formation energy is relative to bcc Rb, fcc Ca, Pu's fitted energy and O₂'s fitted energy.", "Our list of phases has no other structure of this formula, so none was compared.", "The moments on plutonium are the spins alone, without the orbital moment, which opposes the spin and is usually as large or larger. The real moments on plutonium, and their order, may be quite different, or they may vanish.", "Plutonium has no stable isotope, so this crystal is radioactive.", "The formation energy isn't corrected for spin–orbit coupling.", "In our tests on NpO₂ and PuO₂, the gap in r²SCAN+U was 0.9 to 1.4 eV too narrow (against the measured gaps in McCleskey et al., J. Appl. Phys. 113, 013515, 2013).", "With spin–orbit coupling a gap in r²SCAN+U is usually too narrow, so it needn't be nearer the real one than the gap without.", "r²SCAN+U can choose the wrong magnetic order, or give one to a crystal that really has none.", "With a U, an order of the f orbitals can distort a crystal far more than it really does."], "caution": "Some of these results are doubtful; see the notes after them.", "values": {"formation_energy_eV_per_atom": -2.53, "energy_above_hull_meV_per_atom": 38, "band_gap_eV": 1.42, "gap_is_direct": false, "least_direct_gap_eV": 1.44, "density_g_per_cm3": 6.14, "volume_Å3_per_atom": 17.06, "magnetic_order": "ferrimagnetic", "kind_of_order_is_decided_in_this_method": true, "net_moment_μB_per_formula_unit": 2.0, "band_gap_with_spin_orbit_eV": 1.21, "dimensions_of_bonding": 3, "is_polar": false, "nearest_neighbours_Å": {"Pu–O": 1.78, "Ca–O": 2.3, "Rb–O": 2.95}, "neighbours": {"Rb": "12 O at 2.95 to 3.65 Å [1 more O at 4.25 Å]", "Ca": "6 O (2 at 2.30, 2 at 2.36 and 2 at 2.43 Å) [CaO₆ octahedron, angles 68 to 112°; 2 more O at 3.06 Å]", "Pu1": "6 O (2 at 1.78, 2 at 2.18 and 2 at 2.34 Å, the nearest two 180° apart) [PuO₆ octahedron, uneven bonds, angles 85 to 95°]", "Pu2": "6 O (2 at 1.83, 2 at 2.03 and 2 at 2.16 Å) [PuO₆ octahedron, uneven bonds, angles 84 to 96°]", "Pu3": "6 O (2 at 1.86, 2 at 1.93 and 2 at 2.24 Å) [PuO₆ octahedron, uneven bonds, angles 84 to 96°]", "O1": "2 Pu at 1.93 and 2.34 Å (129° apart) and 3 Rb (1 at 3.37, 1 at 3.57 and 1 at 3.65 Å)", "O2": "1 Pu at 1.86 Å, 1 Ca at 2.30 Å and 2 Rb at 3.06 and 3.40 Å", "O3": "2 Pu at 2.16 and 2.18 Å, 1 Ca at 2.36 Å and 1 Rb at 3.56 Å", "O4": "1 Pu at 1.78 Å and 2 Rb at 2.95 and 3.06 Å", "O5": "2 Pu at 2.03 and 2.24 Å (134° apart) and 2 Rb at 3.14 Å", "O6": "1 Pu at 1.83 Å, 1 Ca at 2.43 Å and 1 Rb at 3.14 Å"}, "shortest_distances_of_other_pairs_Å": {"Ca–Pu": 3.46, "Pu–Pu": 3.87}, "lowest_mixture_of_other_formulas": [{"formula": "Rb2Pu2O7", "space_group": "P-1", "share_of_atoms": 0.611, "formation_energy_eV_per_atom": -2.572, "structure_is_by_analogy": true}, {"formula": "Ca2Pu2O7", "space_group": "P-1", "share_of_atoms": 0.306, "formation_energy_eV_per_atom": -3.259, "structure_is_by_analogy": true}, {"formula": "O2", "share_of_atoms": 0.083}], "energy_above_that_mixture_meV_per_atom": 38}, "structure": {"cell": {"a": 6.913, "b": 7.525, "c": 7.735, "alpha": 118.64, "beta": 91.46, "gamma": 114.86}, "sites": [["Rb", "2i", 0.4032, 0.2902, 0.625], ["Ca", "1a", 0, 0, 0], ["Pu", "1c", 0, 0.5, 0], ["Pu", "1d", 0.5, 0, 0], ["Pu", "1g", 0, 0.5, 0.5], ["O", "2i", 0.0862, 0.6567, 0.3544], ["O", "2i", 0.1007, 0.2987, 0.337], ["O", "2i", 0.2073, 0.8592, 0.0889], ["O", "2i", 0.2278, 0.4471, 0.0001], ["O", "2i", 0.3463, 0.7144, 0.7095], ["O", "2i", 0.3631, 0.1334, 0.9393]], "relaxed_in": "r²SCAN+U (U = 1 eV on Pu)", "before_relaxation": {"source": "a calculated one from the Alexandria database", "space_group": "R-3m", "cell": {"a": 8.004, "c": 18.305}, "sites": [["Rb", "6c", 0, 0, 0.377], ["Ca", "3a", 0, 0, 0], ["Pu", "9d", 0.5, 0, 0.5], ["O", "18h", 0.1272, 0.8728, 0.1794], ["O", "18h", 0.1465, 0.8535, 0.935]]}}, "notes_on_the_results": {"notes": ["The crystal's relaxation moved far from the starting structure.", "The crystal's relaxation began in space group R-3m with 18 atoms in the primitive cell, and didn't keep that symmetry.", "Through its 6 O, Ca shares edges with 2 Pu, and corners with 4 Pu. Through their 6 O, Pu1 and Pu3 each share corners with 2 Ca and 4 Pu (Pu–O–Pu 128 to 134°). Through its 6 O, Pu2 shares edges with 2 Ca, and corners with 4 Pu (Pu–O–Pu 128 to 134°). That count leaves out Rb.", "Occupations of the f shells' natural orbitals, out of 1 for each spin, with U = 1 eV on Pu: Pu2, majority 0.99, 0.63, 0.48, 0.40, 0.25 × 2, 0.17 and minority 0.55, 0.32, 0.26, 0.22, 0.21, 0.16, 0.00; Pu3, majority 0.99, 0.59, 0.55, 0.32, 0.25, 0.23, 0.20 and minority 0.50, 0.42, 0.24, 0.22, 0.21, 0.19, 0.00; Pu1, majority 0.99, 0.98, 0.66, 0.34, 0.31, 0.15, 0.13 and minority 0.58, 0.26, 0.23, 0.13, 0.11, 0.05, 0.00. These 5f orbitals are found without spin–orbit coupling, which would mix them, so the real states are combinations of them.", "The electrons with a U may settle in several states, and this is the lowest that a search found in this cell. The orbitals with a U have less symmetry than the starting structure, and the atoms were free to follow.", "The band gap is indirect, from Γ to the zone-boundary point k = (0.5, −0.5, 0). Both edges of the gap belong to the majority spin. The least direct gap within one spin lies at Γ. Here k is in the reciprocal axes of the conventional cell."]}, "run_times": {"relaxation_and_ground_state": ["The learned potential PET-OMat, first guess at the structure, which DFT may not use (18 atoms): 10 s on 4 vCPUs (AMD EPYC).", "r²SCAN+U single point, 14 runs (18 atoms): from 47 s (4×4×4 k-mesh, spin-polarised, light settings) to 13 min (3×3×3 k-mesh, spin-polarised) on 4 vCPUs (Intel Xeon), summing to 47 min.", "r²SCAN+U single point, 51 runs (spin-polarised): from 13 s (18 atoms, 36 k-points, light settings) to 6.5 min (36 atoms, 32 k-points, light settings) on 16 vCPUs, summing to 66 min.", "r²SCAN+U search for the lowest filling of the orbitals, 3 runs (18 atoms, spin-polarised, light settings): from 90 s (12 k-points) to 3.2 min (8 k-points) on 4 vCPUs (Intel Xeon), summing to 7.2 min.", "r²SCAN+U relaxation, stopped by an error (18 atoms, 4×4×4 k-mesh, spin-polarised, 41 steps): 42 min on 16 vCPUs (Intel Xeon).", "r²SCAN+U relaxation, 10 runs (spin-polarised): from 2.1 min (18 atoms, 72 k-points, 2 steps) to 69 min (18 atoms, 4×4×4 k-mesh, 35 steps) on 16 vCPUs (Intel Xeon), summing to 2.2 h.", "r²SCAN+U relaxation, with its SCF unconverged (18 atoms, 4×4×4 k-mesh, spin-polarised): 2.2 min on 16 vCPUs (Intel Xeon).", "r²SCAN+U single point with band energies, 4 runs (18 atoms, spin-polarised): from 28 s (3×3×3 k-mesh, bands at 16 k-points) to 1.7 min (150 k-points, bands at 154 k-points) on 16 vCPUs (Intel Xeon), summing to 5.1 min.", "r²SCAN+U+SOC single point with band energies, 2 runs (18 atoms, 3×3×3 k-mesh): 5.4 min (bands at 16 k-points) and 18 min (with a search for the band edges over many further k-points) on 16 vCPUs (Intel Xeon).", "Together these used 75 vCPU-hours."]}}